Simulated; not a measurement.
{"formula": "Rb2CuCoF6", "space_group": "Cmmm", "property": "magnetic ground state among collinear orders", "method": {"name": "r²SCAN+U (U = 2.3 eV on Co)", "program": "dft", "known_error": "On oxides and halides with a U in our tests, it told rightly whether a magnet has a net moment or is an antiferromagnet in 158 of 184, missed measured ordered moments by 0.3 μB on average, and gave an order to 10 of 11 that really have none. Its competing phases and elements may have used any of our builds. Put on one zero, their energies agreed within 0.13 meV per atom in nine of ten, but about one magnetic run in fifty ended in another state."}, "notes": ["The moments are spins alone, and a site's is that within a sphere whose radius is about 0.4 of its atom's shortest bond.", "A label such as F3 counts that element's sites, in the structure's order.", "With a U, an order of the d orbitals can distort a crystal far more than it really does."], "caution": "Some of these results are doubtful; see the notes after them.", "values": {"magnetic_order": "antiferromagnetic", "kind_of_order_is_decided_in_this_method": false, "net_moment_μB_per_formula_unit": 0.0, "site_moments_μB": {"Cu": [0.73, -0.73], "Co": [2.6, -2.6], "F3": [0.04, -0.04]}, "list_of_orders_from_another_structure_or_filling": [{"order": "Co opposed to Cu (spins opposed in all of the Co–Cu pairs at 4.10 Å, none of the Cu–Cu pairs at 4.11 Å, none of the Co–Co pairs at 4.11 Å and none of the Cu–Cu pairs at 5.80 Å)", "energy_meV_per_magnetic_atom": -62}, {"order": "the ground state's order (spins opposed in half of the Co–Cu pairs at 4.10 Å, all of the Cu–Cu pairs at 4.11 Å, all of the Co–Co pairs at 4.11 Å and all of the Cu–Cu pairs at 5.80 Å)", "energy_meV_per_magnetic_atom": -40}, {"order": "spins opposed in half of the Co–Cu pairs at 4.10 Å, none of the Cu–Cu pairs at 4.11 Å, none of the Co–Co pairs at 4.11 Å and all of the Cu–Cu pairs at 5.80 Å", "energy_meV_per_magnetic_atom": -40}, {"order": "spins opposed in all of the Co–Cu pairs at 4.10 Å, all of the Cu–Cu pairs at 4.11 Å, all of the Co–Co pairs at 4.11 Å and none of the Cu–Cu pairs at 5.80 Å", "energy_meV_per_magnetic_atom": -23}, {"order": "parallel spins", "energy_meV_per_magnetic_atom": 0}]}, "structure": {"cell": {"a": 8.054, "b": 8.593, "c": 4.048}, "sites": [["Rb", "4e", 0.25, 0.25, 0], ["Cu", "2c", 0.5, 0, 0.5], ["Co", "2d", 0, 0, 0.5], ["F", "2a", 0, 0, 0], ["F", "2b", 0.5, 0, 0], ["F", "4h", 0.2647, 0, 0.5], ["F", "4j", 0, 0.2332, 0.5]], "relaxed_in": "r²SCAN+U (U = 2.3 eV on Co)", "starting_structure": "a calculated one, made by putting other elements into a structure from the Materials Project or the Crystallography Open Database and relaxing it with the learned potential PET-OMat"}, "ground_state": {"method": "r²SCAN+U", "program": "dft", "energy_above_hull_meV_per_atom": 15}, "notes_on_the_results": {"notes": ["By their coarse meshes of k-points, the list's energies can be several meV off.", "The runs in the list of orders had another structure, spin state or filling of the orbitals than the ground state, so their energies don't measure the coupling of its spins.", "The crystal's relaxation began in space group P4/mmm with 10 atoms in the primitive cell, and didn't keep that symmetry.", "The magnetic order is undecided, since the order that was lowest in rougher runs has no final run on this structure. The values are for the lowest that has one. Spins are opposed in all of the Co–Cu pairs at 4.03 Å and in all of the Co–Co pairs at 4.05 Å. The pairs that F bridges at over 140° are Co–F–Cu at 4.03 Å (179°) and 4.30 Å (180°), half opposed; Co–F–Co at 4.05 Å (180°), all opposed; and Cu–F–Cu at 4.05 Å (180°), all opposed.", "This is the lowest state found from nine collinear starts. The list's distances and energies, per Cu or Co atom, are from rougher runs with fewer k-points, on the structure to which parallel spins first relaxed. With the two compared states relaxed and with the full k-points, this state lies 56 meV per Cu or Co atom below parallel spins. The order that is lowest in the list ends 79 meV per Cu or Co atom above this one. It seems to lack the change of structure that this one has. So that difference may be no coupling of the spins, and the pattern of the opposed spins is in doubt. The list leaves out further states, from −29 up. In the list, the states at −62, −23 and 0 are metals.", "Parallel spins gain 87 meV per Cu or Co atom by a distortion that changes the crystal's symmetry, to which an opposed order led, and the comparison allows for that.", "The electrons with a U may settle in several states, and this is the lowest that a search found in this cell. The orbitals with a U have less symmetry than the starting structure, and the atoms were free to follow. A run that starts from free atoms' orbitals, with high parallel spins, ends instead in a metal. That lies 19 meV per atom above the lowest state that a search of the orbitals finds, with both on a starting guess that a learned potential had relaxed and DFT hadn't.", "The crystal has moments on Cu, which has no U, and in our tests on such compounds the gap in r²SCAN+U was typically a third of HSE06's."]}}